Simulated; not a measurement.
{"formula": "LiSnSbCl6", "space_group": "P312", "property": "relaxed structure and formation energy", "method": {"name": "r²SCAN+rVV10", "program": "dft"}, "notes": ["A learned potential took the relaxation's first steps, and DFT finished it. No distortion of lower symmetry was looked for, except any that an order of spins or orbitals brings, so the crystal may be unstable against one.", "The values with spin–orbit coupling rest on a further run, with no atom moved. All the others leave it out.", "The hull is built from a list of measured and predicted phases of these elements, in the same method. Most of those were relaxed by a learned potential and then loosely by DFT, which in a few left the potential's cell as it was.", "Our list of phases has no other structure of this formula, so none was compared.", "The gap of a halide in r²SCAN+rVV10 is typically 25 to 35% too narrow, by our tests.", "With spin–orbit coupling a gap in r²SCAN+rVV10 is usually too narrow, so it needn't be nearer the real one than the gap without."], "values": {"formation_energy_eV_per_atom": -1.314, "energy_above_hull_meV_per_atom": 53, "cohesive_energy_eV_per_atom": 3.06, "band_gap_eV": 2.34, "gap_is_direct": false, "least_direct_gap_eV": 2.59, "density_g_per_cm3": 3.26, "volume_Å3_per_atom": 26.05, "magnetic_order": "none", "formation_energy_with_spin_orbit_eV_per_atom": -1.306, "band_gap_with_spin_orbit_eV": 2.08, "least_direct_gap_with_spin_orbit_eV": 2.52, "dimensions_of_bonding": 3, "is_polar": false, "nearest_neighbours_Å": {"Li–Cl": 2.56, "Sb–Cl": 2.66, "Sn–Cl": 2.84}, "neighbours": {"Li": "6 Cl at 2.56 Å [LiCl₆ octahedron]", "Sn": "6 Cl at 2.84 Å [SnCl₆ octahedron]", "Sb": "6 Cl at 2.66 Å [SbCl₆ octahedron, angles 84 to 93°]", "Cl": "1 Li at 2.56 Å, 1 Sb at 2.66 Å and 1 Sn at 2.84 Å"}, "shortest_distances_of_other_pairs_Å": {"Li–Sb": 3.82}, "lowest_mixture_of_other_formulas": [{"formula": "SbCl3", "space_group": "Pnma", "share_of_atoms": 0.444, "formation_energy_eV_per_atom": -1.099, "structure_is_from": "the Materials Project"}, {"formula": "SnCl2", "space_group": "Pnma", "share_of_atoms": 0.333, "formation_energy_eV_per_atom": -1.218, "structure_is_from": "the Materials Project"}, {"formula": "LiCl", "space_group": "Fm-3m", "share_of_atoms": 0.222, "formation_energy_eV_per_atom": -2.126, "structure_is_from": "the Materials Project"}], "energy_above_that_mixture_meV_per_atom": 53}, "structure": {"cell": {"a": 6.624, "c": 6.169}, "sites": [["Li", "1a", 0, 0, 0], ["Sn", "1d", "1/3", "2/3", 0.5], ["Sb", "1e", "2/3", "1/3", 0], ["Cl", "6l", 0.3223, 0.0145, 0.2407]], "relaxed_in": "r²SCAN+rVV10", "before_relaxation": {"source": "a calculated one from the Alexandria database", "space_group": "P312", "cell": {"a": 6.732, "c": 6.287}, "sites": [["Li", "1a", 0, 0, 0], ["Sn", "1d", "1/3", "2/3", 0.5], ["Sb", "1e", "2/3", "1/3", 0], ["Cl", "6l", 0.3264, 0.0141, 0.2372]]}}, "notes_on_the_results": {"notes": ["Through its 6 Cl, Li shares edges with 3 Sb, and corners with 6 Sn. Through its 6 Cl, Sn shares corners with 6 Li and 6 Sb. Through its 6 Cl, Sb shares edges with 3 Li, and corners with 6 Sn.", "The formation energy is relative to bcc Li, grey Sn, rhombohedral Sb and Cl₂ molecules.", "No moments survive from a start with parallel spins.", "The band gap is indirect, from Γ to a point near k = (0, 0, 0.45). The least direct gap lies at Γ. Here k is in the reciprocal axes of the conventional cell."], "on_the_method": {"known_error": "On compounds with a large volume per atom in our tests, it missed measured formation enthalpies by 0.06 eV per atom and volumes by 1.7% on average. Its competing phases and elements may have used any of our builds. Put on one zero, their energies agreed within 0.13 meV per atom in nine of ten, but about one magnetic run in fifty ended in another state."}}, "run_times": {"relaxation_and_ground_state": ["The learned potential PET-MAD, first guess at the structure, which DFT may not use (9 atoms): 15 s on 4 vCPUs (Intel Xeon).", "r²SCAN+rVV10 single point, 3 runs (9 atoms): from 4 s (36 k-points) to 9 s (192 k-points) on 4 vCPUs (AMD EPYC), summing to 22 s.", "r²SCAN+rVV10 relaxation (9 atoms, 4×4×4 k-mesh, 6 steps): 11 s on 4 vCPUs (AMD EPYC).", "r²SCAN+rVV10 single point with band energies, 3 runs (9 atoms, 4×4×4 k-mesh): from 7 s (bands at 18 k-points) to 12 s (bands at 62 k-points) on 4 vCPUs (AMD EPYC), summing to 28 s.", "r²SCAN+rVV10+SOC single point with band energies, 2 runs (9 atoms, 36 k-points): 8 s (bands at 10 k-points) and 9 s (with a search for the band edges over many further k-points) on 16 vCPUs (Intel Xeon).", "Together these used 9.6 vCPU-minutes."]}}